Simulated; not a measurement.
{"formula": "RbZnBr3", "space_group": "Cmc2_1", "property": "Bader charges", "method": {"name": "r²SCAN+rVV10, with Bader's analysis of the density", "program": "our DFT code", "known_error": "In our tests on over 100 crystals, our DFT code's and VASP's mean charges of an element differed by 0.01 e in the median, and by about 0.3 e at most, in perchlorates, where our DFT code's match a calculation with all the electrons."}, "notes": ["Sites are numbered by element in the order of the structure's list, and are given only where an element's atoms differ by 0.05 e or more.", "A Bader charge is not an oxidation state: in a salt it's usually smaller, and in an alloy it also counts how the atoms share the space.", "Our own script averages the atoms' charges, and gives any maximum of the density on a bond between two like atoms of a non-metal or metalloid to those atoms.", "The remaining notes are on the crystal's structure and ground state.", "The gap of a halide in r²SCAN+rVV10 is typically 25 to 35% too narrow, by our tests."], "caution": "The crystal's structure or ground state is in some doubt; see the notes after the results.", "values": {"mean_charges_e": {"Rb": 0.87, "Zn": 1.0, "Br": -0.63}, "charges_of_unlike_sites_e": {"Br1": -0.57, "Br2": -0.66}, "mean_basin_volumes_Å3": {"Rb": 30.7, "Zn": 13.2, "Br": 38.7}}, "structure": {"cell": {"a": 7.675, "b": 13.342, "c": 6.274}, "sites": [["Rb", "4a", 0, 0.1362, 0], ["Zn", "4a", 0, 0.4279, 0.1223], ["Br", "4a", 0, 0.3979, 0.5098], ["Br", "8b", 0.2314, 0.1412, 0.508]], "relaxed_in": "r²SCAN+rVV10", "starting_structure": "a calculated one from the Open Quantum Materials Database"}, "ground_state": {"method": "r²SCAN+rVV10", "program": "our DFT code", "energy_above_hull_meV_per_atom": 9, "magnetic_order": "none"}, "notes_on_the_results": {"notes": ["The remaining notes are on the crystal's structure and ground state.", "The crystal's relaxation moved far from the starting structure.", "The crystal's relaxation began in space group P2_1 with 10 atoms in the primitive cell, and ended within 0.03 Å of the higher symmetry of space group Cmc2_1."]}, "run_times": {"this_property": ["Our DFT code, r²SCAN+rVV10 single point with Bader charges (10 atoms, 120 k-points): 21 s on 16 vCPUs (Intel Xeon)."]}}